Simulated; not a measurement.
{"material": "amorphous W₅₅Mo₄₅", "nominal_atomic_percent": {"Mo": 45.0, "W": 55.0}, "how_its_cells_were_made": "The learned potential PET-MAD-S 1.6 cooled 6 melts of about 100 atoms (starting temperature 2700 to 3100 K) at 22 to 73 K/ps, with its pressure corrected to DFT's, to 45% of their starting temperature, and then to 300 K in a few ps. VASP, in r²SCAN at one k-point, without spin, then relaxed each glass's atoms and volume at 0 K. So fast a quench leaves more disorder than a real glass has, and the composition may really crystallise or unmix.", "cell": "Number 4 of 4. One cell's values scatter about the glass's.", "atoms_in_the_cell": {"Mo": 45, "W": 55}, "structure": {"method": "A learned potential's quench, relaxed in r²SCAN by VASP.", "cubic_cell_side_angstrom": 11.775, "positions_angstrom": {"Mo": [[6.76, 4.47, 10.53], [10.64, 11.57, 2.19], [4.23, 0.18, 9.17], [3.37, 9.61, 8.01], [11.45, 10.0, 9.1], [9.71, 0.38, 4.71], [7.35, 10.3, 5.71], [9.21, 6.49, 0.32], [8.44, 1.32, 2.52], [0.07, 2.68, 9.96], [5.85, 11.73, 2.71], [6.63, 5.91, 4.19], [3.82, 11.25, 0.52], [4.02, 1.79, 1.72], [6.25, 11.53, 11.04], [6.87, 2.2, 0.52], [5.83, 1.08, 6.94], [11.4, 11.77, 11.1], [7.88, 8.11, 7.85], [2.08, 3.54, 0.09], [7.61, 7.79, 1.99], [8.23, 10.13, 3.28], [9.19, 1.11, 11.57], [8.56, 5.41, 6.28], [10.82, 4.73, 8.11], [5.3, 3.05, 8.49], [10.01, 9.49, 0.17], [0.91, 10.21, 1.11], [4.48, 7.09, 2.57], [6.07, 5.56, 7.42], [2.4, 5.99, 0.78], [0.76, 1.51, 4.72], [10.21, 1.29, 8.75], [1.47, 8.07, 2.66], [9.18, 3.53, 10.37], [0.69, 10.35, 3.96], [2.0, 5.91, 3.75], [9.53, 9.99, 7.36], [3.4, 4.44, 7.43], [3.3, 1.74, 6.8], [9.83, 7.96, 9.78], [1.31, 0.18, 8.55], [3.31, 10.31, 3.13], [6.97, 0.98, 4.72], [2.01, 0.95, 11.25]], "W": [[11.38, 2.59, 0.69], [10.18, 2.66, 6.23], [5.67, 9.47, 1.37], [10.42, 8.31, 2.4], [11.42, 0.06, 6.6], [4.18, 6.08, 5.37], [1.98, 10.04, 10.37], [2.47, 3.74, 5.22], [3.29, 7.04, 7.73], [6.29, 2.93, 2.97], [6.86, 5.22, 1.62], [8.51, 5.85, 9.14], [3.09, 8.6, 0.8], [10.52, 7.28, 7.01], [4.17, 4.37, 3.24], [0.79, 2.94, 7.33], [1.56, 5.07, 9.38], [2.28, 11.22, 5.93], [5.76, 8.8, 4.0], [11.64, 5.48, 1.92], [2.98, 7.5, 10.24], [0.29, 7.76, 11.76], [10.74, 2.74, 3.19], [8.42, 0.57, 7.17], [2.67, 2.59, 9.23], [7.95, 10.84, 0.92], [8.41, 7.76, 4.89], [3.91, 1.53, 4.26], [7.41, 8.68, 10.79], [11.58, 7.3, 4.52], [4.72, 9.49, 10.52], [0.73, 9.15, 6.7], [1.64, 3.39, 2.73], [6.4, 10.32, 8.27], [4.18, 5.04, 9.98], [7.24, 1.59, 9.5], [8.03, 3.35, 7.77], [9.29, 5.72, 3.28], [10.33, 9.58, 4.94], [5.37, 6.98, 0.08], [9.1, 3.89, 1.23], [4.63, 2.17, 10.92], [8.69, 10.81, 9.76], [5.81, 3.63, 5.64], [11.22, 5.33, 11.0], [4.58, 4.36, 0.74], [5.52, 8.18, 6.52], [2.92, 8.49, 5.07], [1.2, 5.95, 6.59], [1.41, 0.89, 2.05], [5.59, 7.45, 9.16], [8.42, 3.39, 4.49], [0.62, 7.46, 9.02], [4.76, 10.81, 5.66], [11.41, 4.57, 4.91]]}}, "density": {"method": "The volume that VASP's r²SCAN gave after the learned potential's quench.", "known_error": "Against 31 measured amorphous metals it was 3% high on average, and its root-mean-square error in a change was 9%.", "g_per_cm3": 14.7}, "resistivity": {"method": "Calculated by the Kubo–Greenwood formula, in r²SCAN without spin, by our plane-wave PAW DFT code, at 500 eV on a shifted 3×3×3 mesh. The formula's delta function is broadened to a half-width of 0.1 eV at 1/e of its height. The conductivity is averaged over the axes. The structure is VASP's relaxed one, with no thermal motion, so the temperature enters only by the Fermi function. Spin–orbit coupling, localisation beyond the cell, and a real sample's impurities, voids and surfaces are left out.", "known_error": "It narrowly missed our bar on 93 measured amorphous metals with under 40% of Mn, Fe and Co. It was about 10% low on average, and the root-mean-square error of the logarithm was 26% (32% among films), against 53% for one constant. By a split made afterwards, the 71 that are based on transition metals give 21% against 28%, with 83% of clearly different pairs in the right order, where our bar is 85%. All ten that measure over 300 µΩ cm came out at 0.4 to 0.7 of that. Only one of the 93 held nitrogen, and none was a boride or phosphide of an early transition metal.", "at_300_k_microohm_cm": 117.0, "at_other_broadenings_microohm_cm": {"0.05 eV": 118.0, "0.2 eV": 114.0, "0.4 eV": 111.0}, "notes_on_the_results": {"cautions": ["Among the checked alloys that were calculated at 100 to 200 µΩ cm, one constant did as well as this method (22%), so a small difference from another such alloy may not be real."]}}, "density_of_states": {"method": "Our sums over the same levels, in r²SCAN without spin, by our plane-wave PAW DFT code, each broadened by exp(−x²/s²) with s = 0.15 eV, and counting both spins.", "known_error": "It wasn't checked against measurements. A measured Sommerfeld coefficient is larger than the bare one, by the electrons' coupling to vibrations and spins.", "at_the_fermi_level_per_ev_and_atom": 0.76}, "run_times": ["r²SCAN ground state and Kubo–Greenwood sums in our DFT code (100 atoms): 323 s on 16 vCPUs (AMD EPYC)."]}